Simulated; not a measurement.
{"formula": "Ce2O2S", "space_group": "P-3m1", "property": "magnetic ordering temperature, exchange couplings and magnons", "method": {"name": "r²SCAN fit to collinear orders' energies, with a classical Monte Carlo", "program": "The DFT code and UppASD 6.0.2", "known_error": "Our tests had too few crystals with such spins to give its error."}, "notes": ["These values belong to the calculated collinear order, which may well not be the real one, and another order would have others.", "The couplings are from the energies of collinear orders, with the relaxed crystal held. 20 runs were made, in cells of up to 20 atoms. The k-meshes have 50 to 243 points. The order's distortion, which is averaged out of the structure, is left out of these runs too. It lowers the calculated order, so the model can understate that order's stability and its ordering temperature.", "The Curie–Weiss temperature is much rougher than an ordering temperature, and can have the wrong sign where couplings compete.", "With the same couplings, quantum spins S would have mean-field and Curie–Weiss temperatures (S + 1)/S times as large as these classical ones.", "The remaining notes are on the crystal's structure and ground state.", "r²SCAN leaves the 4f electron of trivalent Ce at the Fermi level, which can make an insulator a metal. A partly filled 4f shell has several states in r²SCAN, and a calculation can end in one that is up to 0.1 eV per atom above the lowest.", "Beside the open 4f shell of trivalent Ce, Eu or Yb, the gap in r²SCAN usually opens at the 4f levels, and was 4 to 8 times too narrow in our tests on five oxides.", "r²SCAN can choose the wrong magnetic order, or give one to a crystal that really has none."], "caution": "Some of these results are doubtful; see the notes after them.", "structure": {"cell": {"a": 3.989, "c": 6.896}, "sites": [["Ce", "2d", "1/3", "2/3", 0.2811], ["O", "2d", "1/3", "2/3", 0.6284], ["S", "1a", 0, 0, 0]], "relaxed_in": "r²SCAN", "starting_structure": "a calculated one from the Materials Project"}, "values": {"curie_temperature_K": null}, "ground_state": {"method": "r²SCAN", "program": "dft", "energy_above_hull_meV_per_atom": 0, "magnetic_order": "ferromagnetic", "kind_of_order_is_decided_in_this_method": false}, "notes_on_the_results": {"notes": ["The fit is too poor for any of the figures below to be given as a value. Such a misfit comes from couplings of more than two spins, from orbitals that are filled differently in different orders, or from longer couplings than could be fitted.", "They are fitted to E = −Σ J e·e over pairs of unit vectors, so a positive J favours parallel spins. There are 7 couplings, out to 6.9 Å, which take in those of longer bonds. Of the couplings, 5 are too small to tell from none, and taken as none. The fit misses the energies by 12 meV per spin, where those energies span 80 meV per spin. The spins are Ce 1.0 μB, by the orders' net moments. Spin–orbit coupling is left out, and the functional describes the f moments of Ce badly, so what follows may be far from the truth.", "The chief couplings in meV, each with the first atom's number of such neighbours: Ce–Ce −8.4 (3 at 4.51 Å), +6.3 (6 at 6.80 Å).", "All of one atom's couplings add up to: Ce +12.5 meV.", "Cooled in UppASD, the model ends in another collinear order, 25 meV per spin below this order. That gain is 80.2% of the cooled state's energy. In that state the Ce–Ce pairs at 4.51 Å that are parallel in this order have a mean cosine of −1.00.", "In a classical Monte Carlo (UppASD) the cooled state orders at 206 K, against 244 K in mean field. That state isn't the collinear order that was calculated. The Curie–Weiss temperature is +48 K.", "The remaining notes are on the crystal's structure and ground state.", "The magnetic order is undecided, since no other order was obtained on this structure.", "The gap depends on the order: in r²SCAN and on the same k-points, another state, with opposed spins and no net moment, has a gap that is 0.20 eV wider.", "A distortion to a lower symmetry shifts atoms by up to 0.01 Å, which is averaged out in the structure that is given."]}, "run_times": {"this_property": ["r²SCAN single point, 11 runs (spin-polarised): from 23 s (5 atoms, 243 k-points) to 8.9 min (10 atoms, 120 k-points) on 4 vCPUs (AMD EPYC), summing to 32 min.", "r²SCAN single point, 9 runs (20 atoms, spin-polarised): from 1.8 min to 8.0 min (both of those: 60 k-points) on 16 vCPUs (AMD EPYC), summing to 42 min.", "UppASD, classical Heisenberg Monte Carlo temperature scan with the model's ground state (4 spins and 18 couplings per cell, supercells of some thousands of spins): 29 s on 16 vCPUs (AMD EPYC).", "Together these used 14 vCPU-hours."]}}